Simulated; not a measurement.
{"formula": "InGaN2", "space_group": "Pmc2_1", "property": "Bader charges", "method": {"name": "r²SCAN, with Bader's analysis of the density", "program": "our DFT code", "known_error": "In our tests on over 100 crystals, our DFT code's and VASP's mean charges of an element differed by 0.01 e in the median, and by about 0.3 e at most, in perchlorates, where our DFT code's match a calculation with all the electrons."}, "notes": ["A Bader charge is not an oxidation state: in a salt it's usually smaller, and in an alloy it also counts how the atoms share the space.", "Our own script averages the atoms' charges, and gives any maximum of the density on a bond between two like atoms of a non-metal or metalloid to those atoms."], "values": {"mean_charges_e": {"In": 1.56, "Ga": 1.64, "N": -1.6}, "mean_basin_volumes_Å3": {"In": 14.8, "Ga": 9.7, "N": 14.4}}, "structure": {"cell": {"a": 3.344, "b": 5.855, "c": 5.452}, "sites": [["In", "2a", 0, 0.1736, 0], ["Ga", "2b", 0.5, 0.3394, 0.499], ["N", "2a", 0, 0.1838, 0.6014], ["N", "2b", 0.5, 0.3573, 0.1423]], "relaxed_in": "r²SCAN", "starting_structure": "an ordered model of a disordered alloy, made by putting other elements into a structure from the Materials Project or the Crystallography Open Database and relaxing it with the learned potential PET-OMat"}, "ground_state": {"method": "r²SCAN", "program": "our DFT code", "energy_above_hull_meV_per_atom": 33, "magnetic_order": "none"}, "notes_on_the_results": {"notes": ["The remaining notes are on the crystal's structure and ground state.", "At its size, the gap in r²SCAN is typically 20 to 40% too narrow, by our tests, and can be under half the real one."]}, "run_times": {"this_property": ["Our DFT code, r²SCAN single point with Bader charges (8 atoms, 360 k-points): 18 s on 4 vCPUs (AMD EPYC)."]}}